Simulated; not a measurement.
{"formula": "TiPt", "space_group": "Pmma", "property": "relaxed structure and ground state", "method": {"name": "LAK", "program": "VASP 6.6.1", "in_general": "The crystal is relaxed with density functional theory in VASP, a plane-wave PAW code, using LAK, a meta-GGA functional, with spin. DFT starts from a learned potential's guess (PET-MAD or PET-OMat) where that lies near the starting structure, and from the starting structure too where the guess goes far. A few collinear magnetic orders are tried wherever a moment survives, and the relaxation keeps the starting symmetry unless such an order lowers it. All this is at 0 K, for perfectly ordered crystals, without zero-point energy, spin–orbit coupling, a Hubbard U or long-range dispersion forces. VASP gives the energies, forces and stresses, and our own optimiser moves the atoms and the cell, with the stress corrected for the finite cutoff."}, "values": {"volume_Å3_per_atom": 15.92, "density_g_per_cm3": 12.67, "formation_energy_eV_per_atom": -0.964, "band_gap_eV": 0.0, "magnetic_order": "antiferromagnetic", "net_spin_moment_μB_per_formula_unit": 0.0, "largest_atomic_spin_moment_μB": 0.36}, "structure": {"cell": {"a": 4.641, "b": 2.802, "c": 4.896}, "sites": [["Ti", "2e", 0.25, 0, 0.1996], ["Pt", "2f", 0.25, 0.5, 0.688]], "relaxed_in": "LAK", "starting_structure": "a calculated one from the Materials Project", "before_relaxation": {"space_group": "Pmma", "cell": {"a": 4.6, "b": 2.768, "c": 4.85}, "sites": [["Ti", "2e", 0.25, 0, 0.1988], ["Pt", "2f", 0.25, 0.5, 0.6878]]}}, "notes_on_the_results": {"notes": ["Relaxed TiPt: space group Pmma, 4 atoms in the primitive cell, 15.92 Å³ per atom, 12.67 g/cm³", "Neighbours: Ti has 8 Pt (6 at 2.77 and 2 at 2.87 Å) and 4 Ti (2 at 2.80 and 2 at 3.03 Å) [anticuboctahedron]. Pt has 8 Ti (6 at 2.77 and 2 at 2.87 Å) and 4 Pt (2 at 2.80 and 2 at 2.96 Å) [anticuboctahedron].", "Formation energy: −0.964 eV per atom, from ω-Ti (space group P6/mmm, ferrimagnetic in LAK, unlike the real metal; LAK puts this form 16 meV per atom lower than hcp Ti) and fcc Pt (space group Fm-3m, ferromagnetic in LAK, unlike the real metal).", "Magnetism: antiferromagnetic, with no net moment. Spins are parallel out to 3.03 Å, and opposed in all of the Ti–Ti pairs at 3.75 Å and in none at 4.13 Å. The spins form (001) layers 1.9 to 2.9 Å apart, two up and two down. The moments within atomic spheres, whose radii are about 0.4 of each atom's shortest bond and so grow with it, are Ti ±0.36 μB. DFT often gives a metal weak moments that the real one lacks, so these may not be real.", "This is the lowest state found from 13 collinear starts. On the structure relaxed from parallel spins, rougher runs with fewer k-points give the states these energies in meV per Ti, by the share of Ti–Ti pairs that are opposed: this order (none at 3.04 Å, all at 3.75 Å and all at 4.90 Å), −6.6; half at 3.04 Å, half at 3.75 Å and all at 4.90 Å, −5.0; all at 3.04 Å, none at 3.75 Å and all at 4.90 Å, −4.3; parallel, 0. With each relaxed and with the full k-points, this state lies 5.2 meV per Ti below parallel spins. The list leaves out further states, from +0.7 up.", "Band gap (LAK): none, so it is a metal. The density of states at the Fermi level, averaged over about 0.1 eV, is 0.69 per eV per atom."]}, "run_times": {"this_calculation": ["VASP, LAK single point, 13 runs (light settings): from 50 s (4 atoms, 72 k-points, spin-polarised) to 8.8 min (8 atoms, 192 k-points, spin-polarised) on 4 vCPUs (AMD EPYC), summing to 66 min.", "VASP, LAK single point, 5 runs (8 atoms, spin-polarised): from 2.5 min (192 k-points, light settings) to 13 min (832 k-points) on 16 vCPUs, summing to 30 min.", "The learned potential PET-OMat, finite-difference Hessian to precondition DFT's relaxation, 3 runs: from 10 s (4 atoms) to 11 s (8 atoms) on 4 vCPUs (AMD EPYC), summing to 32 s.", "VASP, LAK relaxation, 2 runs (4 atoms, spin-polarised, 4 steps): 3.3 min (320 k-points) and 18 min (1,664 k-points) on 16 vCPUs.", "VASP, LAK relaxation (8 atoms, 832 k-points, spin-polarised, 4 steps): 25 min on 32 vCPUs (Intel Xeon).", "VASP, LAK single point with band energies (8 atoms, 832 k-points, bands at 179 k-points, spin-polarised): 25 min on 16 vCPUs (AMD EPYC).", "Together these used 38 vCPU-hours."]}}